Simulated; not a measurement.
{"formula": "Y5IrSe4", "space_group": "I4/mmm", "property": "orbital make-up of the electronic states", "method": {"name": "r²SCAN, with Löwdin's projections of the states", "program": "our DFT code", "known_error": "In our tests on 61 crystals, our DFT code and VASP agreed within 0.05 eV on a centre and 1 point on a share nine times in ten, but another choice of orbitals often changes a share by 10 to 60% of itself, and typically moves a centre by 0.1 eV, or by 0.3 for an early metal's d and 0.7 for a metal's p."}, "notes": ["Our DFT code projects the states on free atoms' orbitals, made orthogonal by Löwdin's method, and our own script averages over energy, so counts and shares are approximate.", "A shell's centre is the mean energy of the middle 80% of its filled states, over all its element's atoms, and its marks are the means around their 10% and 90% points. Its count includes its share of the bonds, so a formally empty shell has one too.", "Energies are from the Fermi level, and states are counted down to −12 eV, or −17 for Y 4d and Se 4p. A shell may have gaps between its marks, so its centre is a mean and needn't be a level. Weight in a distant band can pull a mark far out, and the centre too.", "Densities of states are of both spins, and are converged to about 5%, except beside narrow peaks and in dips. Those at the Fermi level are averaged over about 0.1 eV, so beside a steep edge they take in its tail.", "The rest of the states lies in shells that aren't named, such as most elements' outer s, or in no orbital, as between the atoms. Most metals' empty p shells aren't projected on, so their neighbours' counts and shares take in part of that weight.", "The d shell of Y is wide enough to take in part of the neighbours' states, so its weight in the filled states and at the Fermi level can be too high.", "These states are calculated without spin–orbit coupling, which would split Ir 5d and Se 4p."], "values": {"filled_shells": {"Y 4d": {"electrons_per_atom": 2.1, "centre_eV": null, "lower_mark_eV": null, "upper_mark_eV": -0.3}, "Ir 5d": {"electrons_per_atom": 8.2, "centre_eV": -2.63, "lower_mark_eV": -3.4, "upper_mark_eV": -1.8}, "Se 4p": {"electrons_per_atom": 4.6, "centre_eV": -4.83, "lower_mark_eV": -6.0, "upper_mark_eV": -3.7}}, "states_at_the_fermi_level_per_eV_per_atom": 0.45, "mean_states_per_eV_per_atom_in_ranges_from_the_fermi_level": {"−1.5 to 0 eV": 0.28, "−0.3 to 0 eV": 0.52, "0 to 0.3 eV": 0.52, "0 to 1.5 eV": 0.56}, "shares_at_the_fermi_level_percent": {"Y 4d": 73, "Ir 5d": 6, "Se 4p": 5, "the rest": 17}, "states_at_the_fermi_level_per_eV_per_atom_of_its_element": {"Y 4d": 0.65, "Ir 5d": 0.26, "Se 4p": 0.055}}, "structure": {"cell": {"a": 4.06, "c": 29.19}, "sites": [["Y", "2a", 0, 0, 0], ["Y", "4e", 0, 0, 0.2063], ["Y", "4e", 0, 0, 0.4089], ["Ir", "2b", 0, 0, 0.5], ["Se", "4e", 0, 0, 0.105], ["Se", "4e", 0, 0, 0.3057]], "relaxed_in": "r²SCAN", "starting_structure": "a calculated one from the Alexandria database"}, "ground_state": {"method": "r²SCAN", "program": "our DFT code", "energy_above_hull_meV_per_atom": 67, "magnetic_order": "none"}, "notes_on_the_results": {"notes": ["Part of Y 4d lies far down, among the s bands, which pull its lower mark down to −9.2 eV, and can pull its centre too, which comes out at −3.38 eV, so neither is given as a value.", "Within 1.5 eV of the Fermi level the density of states, per eV and atom and averaged over about 0.1 eV, is highest (0.63) at +0.80 eV. Within 1.5 eV of the Fermi level it is lowest (0.061) at −1.25 eV."]}, "run_times": {"this_property": ["Our DFT code, r²SCAN single point with density of states (10 atoms, 9×9×9 k-mesh, 16×16×16 k-mesh for the density of states): 36 s on 16 vCPUs (AMD EPYC)."]}}